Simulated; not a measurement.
{"formula": "CuScS2", "space_group": "P3m1", "property": "quasiparticle band gap", "method": {"name": "G₀W₀ from r²SCAN with the DFT code's correction for the incomplete basis, without phonons or spin–orbit coupling, but for the values that name the coupling", "program": "The DFT code, with the basis correction from", "known_error": "In our tests on 40 compounds of Cu, G₀W₀ from r²SCAN with the basis correction and the self-energy's diagonal alone missed 26 measured band gaps by 0.3 eV on average (by 14% in the median) and by 0.8 at worst, and was too wide in 6 and too narrow in 20. It lay from 0.19 eV below to 0.78 eV above the 14 measured optical gaps, which excitons can lower, and differed from them by 7% in the median. Spin–orbit coupling was included in those tests."}, "notes": ["For the gap with spin–orbit coupling, each band edge is moved as the coupling moves it in r²SCAN.", "Excitons absorb light below this gap: by some tens of meV in a covalent semiconductor, by up to several tenths of an eV in an oxide, and by 1 to 4 eV where molecular ions or separate groups, such as NO₂⁻ or VO₄³⁻, hold them."], "structure": {"cell": {"a": 3.735, "c": 5.997}, "sites": [["Cu", "1a", 0, 0, 0], ["Sc", "1b", "1/3", "2/3", 0.3989], ["S", "1a", 0, 0, 0.6232], ["S", "1c", "2/3", "1/3", 0.1401]], "relaxed_in": "r²SCAN", "starting_structure": "a measured one from the Crystallography Open Database"}, "values": {"band_gap_eV": 2.01, "gap_type": "indirect", "valence_top_at": "Γ", "conduction_bottom_at": "L", "least_direct_gap_eV": 2.78, "least_direct_gap_at": "Γ", "numerical_error_eV": 0.25, "quasiparticle_weight_at_valence_top": 0.72, "quasiparticle_weight_at_conduction_bottom": 0.73, "gap_between_the_same_states_in_r²SCAN_eV": 1.09, "gap_between_the_same_states_with_bare_exchange_eV": null, "band_gap_with_spin_orbit_eV": 2.0, "least_direct_gap_with_spin_orbit_eV": 2.77}, "measured": ["The measured band gap is 1.8 eV, an indirect gap, at an unstated temperature, by optical absorption, taken here to be of the form with space group P3m1 (quoted by Scanlon and Watson, Applied Physics Letters, 2010).", "The measured least direct gap is 2.3 eV, at an unstated temperature, by optical absorption (quoted by Scanlon and Watson, Applied Physics Letters, 2010).", "A measured gap includes the effects of vibrations and of spin–orbit coupling, which usually narrow it, and an optical one is lower again by the exciton's binding. Where the gap is indirect, a value that isn't said to be direct or indirect may be the lowest direct gap.", "Measured: band gap 2.05 eV (powder, diffuse reflection spectroscopy)."], "ground_state": {"method": "r²SCAN", "program": "dft", "energy_above_hull_meV_per_atom": 0, "band_gap_eV": 1.09, "magnetic_order": "none"}, "notes_on_the_results": {"notes": ["On 240 k-points, with the screening and the empty bands cut off at 100 eV, G₀W₀'s gap is an unconverged 1.76 eV between the final edge states. Extrapolating the mesh, from 144 and 240 points, changes that by 0.00 eV. The DFT code's own correction for the incomplete basis, taken from two further runs on that finer mesh, one without it and one with it and with the program's own choice of bands and screening cutoff, changes it by +0.24 eV. An edge lies between the mesh's points, where the correction is interpolated. The numerical error is about ±0.25 eV, mostly from the basis. The basis's share of that error isn't measured for this crystal, but is taken as 40% of the correction, and at least 0.25 eV.", "An edge lies at a k-point that only the coarser mesh has, so the gap with bare exchange isn't given.", "The compact d levels of Cu converge very slowly with the basis in GW, so where they form a band edge, the gap rests on the DFT code's correction for that basis, and may be off by a few tenths of an eV.", "Spin–orbit coupling changes r²SCAN's gap by under 0.02 eV.", "As is usual, this G₀W₀ takes only the self-energy's diagonal, and linearises the quasiparticle equation. The weights Z are from the runs without the basis correction.", "The DFT code gives the quasiparticle levels and their correction for the basis, and our own scripts extrapolate them in k-points and interpolate them onto a denser mesh of k-points."]}, "run_times": {"this_property": ["G₀W₀@r²SCAN quasiparticle energies with their ground state (4 atoms, 144 k-points, 186 bands, 100 eV screening cutoff): 30 s on 4 vCPUs (AMD EPYC).", "G₀W₀@r²SCAN quasiparticle energies with their ground state (4 atoms, 240 k-points, 186 bands, 100 eV screening cutoff): 20 s on 16 vCPUs (AMD EPYC).", "r²SCAN single point with band energies (4 atoms, 144 k-points, bands at 48 k-points): 7 s on 4 vCPUs (AMD EPYC).", "G₀W₀@r²SCAN quasiparticle energies without the basis correction, with their ground state (4 atoms, 240 k-points, 186 bands, 100 eV screening cutoff): 72 s on 4 vCPUs (Intel Xeon).", "G₀W₀@r²SCAN quasiparticle energies with the basis correction, with their ground state (4 atoms, 240 k-points, 129 bands, 100 eV screening cutoff): 89 s on 4 vCPUs (Intel Xeon).", "r²SCAN+SOC single point with band energies (4 atoms, 144 k-points, with a search for the band edges over many further k-points): 13 s on 4 vCPUs (AMD EPYC).", "Together these used 19 vCPU-minutes."]}}